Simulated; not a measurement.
{"formula": "TiO2", "space_group": "I4_1/amd", "property": "point defect", "of": {"defect": "Ta on Ti's site"}, "method": {"name": "r²SCAN supercell at one k-point, searched from several starting structures in PBEsol, relaxed in VASP, given its energies by single points in our DFT code, corrected for its size, and set against HSE06's band edges, with VASP's changes of energy in a larger supercell of 144 atoms", "program": "VASP 6.6.1 for the supercells' structures, with our DFT code for their energies, our DFT code for the band edges and the permittivity, and pydefect 0.10.1 for the correction", "known_error": "Twenty donors' levels were 0.15 eV from measured ones on average, but the seven deeper than 0.1 eV were 0.4 off and the worst 1.4; formation energies were 0.5 eV off for Schottky and Frenkel pairs, nearly all in halides, and a like calculation of neutral oxygen vacancies was 0.8 eV off; those tests had no larger supercell. All those tests but the oxygen vacancies' had VASP's energies for the supercells, and not our DFT code's. The cells weren't relaxed again in our DFT code, which would usually change the energies only slightly."}, "notes": ["Charges from +1 to −1 were calculated, in a supercell of 72 atoms whose images lie 9.6 Å apart. There, at one mean-value k-point, away from Γ, VASP relaxed eight defect structures with PBEsol, and then, with r²SCAN, the best at each charge that the defect held. A relaxation stops, often at its first step in the second functional, once it is predicted to gain under 4 meV more in the first or 8 meV in the second, and that gain is counted. One that runs out of steps may have up to 50 meV left. The size correction (after Kumagai and Oba) uses a static permittivity of 27 to 57 by axis.", "Only the nearest neighbours are listed, so longer bonds may be left out. In such a compound of Ti, HSE06's gap may be too wide as well as too narrow, and the levels' depths err with it. The edges' error also passes into the formation energies of charged states, and of those with a shallow or localised carrier.", "The remaining notes are on the crystal's structure and ground state.", "The gap in r²SCAN is typically 20 to 30% too narrow, by our tests."], "structure": {"origin_choice": 2, "cell": {"a": 3.778, "c": 9.583}, "sites": [["Ti", "4a", 0, 0.75, 0.125], ["O", "8e", 0, 0.25, 0.0823]], "relaxed_in": "r²SCAN", "starting_structure": "a measured one from the Crystallography Open Database"}, "values": {"host_band_gap_eV": 3.64, "stable_charges": [1, 0], "further_charges_may_be_stable": true, "transition_levels": [{"charges": "+1/0", "above_valence_band_eV": 3.63, "below_conduction_band_eV": 0.0, "kind": "shallow donor"}], "formation_energy_with_fermi_level_at_valence_band_top_eV": {"+1": -3.48, "0": 0.15}, "formation_energy_with_fermi_level_in_mid_gap_eV": -1.66, "growth_for_these_energies": {"favours_the_defect": "most", "chemical_potentials_from_elements_at_0_K_eV": {"Ta": -1.3, "Ti": -1.98}, "in_equilibrium_with": ["solid Ti₁₅TaO₃₂ (structure by analogy)"]}}, "ground_state": {"method": "r²SCAN", "program": "our DFT code", "energy_above_hull_meV_per_atom": 0, "magnetic_order": "none"}, "notes_on_the_results": {"notes": ["Aligned by the mean electrostatic potential, HSE06's valence-band top lies 0.63 eV below r²SCAN's, and its conduction-band bottom 0.49 eV above r²SCAN's, whose gap is 2.51 eV with the supercell's settings. Unless it is said below, a deep level stays put while those edges move, so its depth changes by that edge's shift.", "The formation energies and levels are from single points in our DFT code with r²SCAN, at the same k-point, on the structures that VASP relaxed: the perfect cell's and the defect's at a charge of +1. The elements' energies are our DFT code's too, as the chemical potentials are. The structures, the spins, the orbitals that decide which states count, the band masses and the changes in the larger supercell are VASP's. So are r²SCAN's own gap and band edges above.", "With r²SCAN, VASP also relaxed the states that are stable or nearly so in a larger supercell, of 144 atoms whose images lie 12.2 Å apart, and corrected them likewise. That changed their energies by 0.00 eV at +1. The results include those changes, while the structures and any other state's energy are the first cell's. Counting from the valence-band top, the first cell alone gave (+1/0) shallow, under 0.01 eV from the conduction-band bottom by a hydrogen-like model.", "The level (+1/0) is shallow: no deeper state of its electron was found by a search that began in PBEsol, and a hydrogen-like model with a calculated band mass of 0.63 free-electron masses binds it by under 0.01 eV.", "At a charge of +1, it has 6 O at 1.95 to 2.02 Å, where Ti had 6 O at 1.93 to 1.99 Å.", "Where Ta has a partly filled d or f shell, its levels are less sure, since r²SCAN misplaces such a shell. At a charge of −1 each of the search's usual starting structures that settled in PBEsol left the extra electrons in its conduction band, which lies too low, or just below it, in an orbital that reaches far from the defect. In the perfect supercell, the best of nine other k-points puts the lowest empty level 0.21 eV higher than the usual one does. So four distorted starting structures were relaxed again at that k-point, whose total energies can't be set against the usual one's. None gave a settled structure with those electrons localised below the usual k-point's conduction band. A DX centre isn't ruled out.", "O₂ is taken as no richer than at 1000 K and 1 bar, and all else is at 0 K. With the Fermi level less than 3.48 eV above the valence-band top its energy is below zero, so it would form until it had pushed the Fermi level back."]}, "run_times": {"this_property": ["Our DFT code, r²SCAN single point, 3 runs: from 3 s (6 atoms, 147 k-points) to 20 s (72 atoms, 1 k-point) on 4 vCPUs, summing to 41 s.", "Our DFT code, HSE06 single point with band energies (6 atoms, 147 k-points, bands at 5 k-points): 23 s on 16 vCPUs (AMD EPYC).", "Our DFT code, r²SCAN single point with band energies (6 atoms, 243 k-points, bands at 4 k-points): 7 s on 4 vCPUs (AMD EPYC).", "Our DFT code, r²SCAN DFPT Γ-point phonons, permittivity and Born charges with their ground state (6 atoms, 200 k-points, further k-points of its own for the field's response): 23 s on 4 vCPUs (Intel Xeon).", "pydefect, finite-size charge corrections, 9 runs: 2 to 3 s each on 4 vCPUs (AMD EPYC), summing to 20 s.", "Its runs, timed or not, include those on the perfect crystal, and any on an element, but not those behind its hull of competing phases."]}}